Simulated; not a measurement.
{"formula": "Cs3MgCd2Cl9", "space_group": "P-3m1", "property": "band gap", "method": {"name": "HSE06, without phonons or spin–orbit coupling, but for the values that name the coupling", "program": "dft", "known_error": "In our tests on 31 oxides and halides of Zn, Cd, Ga, In, Ge, Sn or Sb, HSE06's gap was nearly always narrower than the measured one, by 0.55 eV on average."}, "values": {"band_gap_eV": 4.0, "gap_type": "indirect", "valence_top_at": "K", "conduction_bottom_at": "Γ", "least_direct_gap_eV": 4.05, "least_direct_gap_at": "Γ", "band_gap_with_spin_orbit_eV": 3.97}, "structure": {"cell": {"a": 7.292, "c": 8.935}, "sites": [["Cs", "1a", 0, 0, 0], ["Cs", "2d", "1/3", "2/3", 0.3319], ["Mg", "1b", 0, 0, 0.5], ["Cd", "2d", "1/3", "2/3", 0.8269], ["Cl", "3e", 0.5, 0, 0], ["Cl", "6i", 0.1625, 0.8375, 0.6614]], "relaxed_in": "r²SCAN+rVV10", "starting_structure": "a calculated one from the Alexandria database"}, "ground_state": {"method": "r²SCAN+rVV10", "program": "dft", "energy_above_hull_meV_per_atom": 4, "band_gap_eV": 3.27, "magnetic_order": "none"}, "notes_on_the_results": {"notes": ["The gap with spin–orbit coupling is HSE06's, less the 0.03 eV that the coupling takes from the gap in r²SCAN on this structure."]}, "run_times": {"this_property": ["HSE06 single point with band energies (15 atoms, 18 k-points, bands at 2 k-points): 30 s on 16 vCPUs (Intel Xeon).", "r²SCAN single point, 2 runs (15 atoms): 17 s (36 k-points) and 33 s (5×5×5 k-mesh) on 4 vCPUs (Intel Xeon).", "r²SCAN single point with band energies, 2 runs (15 atoms, 36 k-points): 23 s (bands at 12 k-points) and 34 s (bands at 25 k-points) on 4 vCPUs (Intel Xeon).", "r²SCAN+SOC single point with band energies (15 atoms, 36 k-points, with a search for the band edges over many further k-points): 19 s on 16 vCPUs (Intel Xeon).", "Together these used 20 vCPU-minutes.", "Of these, the runs added for a study of the band edges with spin–orbit coupling (methods run: r²SCAN, r²SCAN+SOC) used 12 vCPU-minutes.", "A calculation may also rest on runs that weren't added for it."]}}